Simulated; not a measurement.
{"material": "amorphous Sc₀.₈Tm₀.₂O₁.₀₉N₀.₂₇ on GaN", "family": "amorphous insulators on GaN and silicon carbide", "design": {"channel": "GaN", "host": "Sc", "guest": "Tm", "share": 0.2, "nitrogen": 0.2}, "what": "one cell of amorphous Sc₀.₈Tm₀.₂O₁.₀₉N₀.₂₇", "formula": "Sc36Tm9N13O48", "method": "Quenched from the melt with the learned potential PET-MAD, which also gave the vibrations, and relaxed with its cell in r²SCAN (our DFT code). The gap with vibrations is from one snapshot, so its difference from the gap at rest is noisy. A gap is at Γ. It passes over one filled level for every 20 anions, and up to as many empty ones that are spread over fewer than ten atoms. The optical permittivity is from r²SCAN in VASP.", "check_against_measurements": {"summary": "Barriers for holes were compared with 18 photoemission values from three groups, mostly of simple oxides on GaN. A change of insulator within one group's values was 0.63 eV off, against 1.03 eV for predicting no change, but among the metal oxides alone it was hardly better than predicting no change. Barriers for electrons failed the same check (1.6 eV off, no better than no change), and oxynitrides, the interface's own dipole and the other properties are unchecked.", "properties": {"barrier for holes": {"bar": "missed, with an error in a change of 0.63 eV, where 0.5 was allowed and predicting no change gives 1.03", "least_change_taken_as_resolved": "0.65 eV"}}, "failed": {"barrier for electrons": "an error in a change of 1.63 eV, against a bar of 0.50 and 1.60 for predicting no change"}}, "known_limit": "Against 12 measured cases on GaN and SiC, ten of this method's conduction edges were within about 0.8 eV, as often high as low. MgO's was about 3 eV too low, and that of an oxide of Al and Ti 1.5 eV too high. So a change in the barrier for electrons between insulators was no better than predicting none. Where our DFT code holds a lanthanide's 4f shell in the core, it uses pslibrary's PAW files with an added f projector. That projector was set by agreement with VASP, so a repeat in VASP isn't wholly independent.", "caveats": ["The learned potential treated Tm as Lu. DFT has Tm with its 4f shell in the core, so the edges leave out any 4f levels.", "By our own rule, a cell is partly crystallised if its cations' strongest Bragg peak is over half a perfect crystal's. Glassy ones have 0.15 to 0.4 of it, and some lie between.", "The hybrid's gaps of these glasses can miss those of real films by about 2 eV either way. Silica's is 9.9 eV against a measured 8.9 (Afanas'ev and Stesmans, 2000), and MgO's barriers on GaN are 2.3 eV for holes and 0.1 for electrons, against a measured 1.2 and 2.8 (Supardan and colleagues, 2019)."], "quench_ps": 13.8, "partly_crystallised": false, "gap_ev": {"r2scan": 2.924, "hse06": 3.699, "dielectric_dependent_pbe0": 4.137, "dielectric_dependent_pbe0_with_vibrations": 4.076}, "cations": {"Sc": {"anions_around": 5.5, "median_bond_angstrom": 2.115}, "Tm": {"anions_around": 6.444, "median_bond_angstrom": 2.277}}, "largest_force_left_ev_angstrom": 0.015, "structure_from_learned_potential": {"lattice_angstrom": [[11.172, 0.0, 0.0], [0.0, 11.172, 0.0], [0.0, 0.0, 11.172]], "sites_fractional": [["O", 0.0152, 0.8511, 0.2329], ["Sc", 0.8831, 0.1767, 0.2553], ["Tm", 0.3832, 0.0054, 0.1161], ["O", 0.7672, 0.5991, 0.6814], ["Sc", 0.6725, 0.7779, 0.0155], ["Sc", 0.235, 0.2088, 0.6435], ["Sc", 0.628, 0.4913, 0.6561], ["Sc", 0.1733, 0.666, 0.6736], ["Sc", 0.0151, 0.4345, 0.1537], ["Sc", 0.1691, 0.7307, 0.162], ["O", 0.2186, 0.6885, 0.3319], ["O", 0.4547, 0.5691, 0.3101], ["O", 0.0067, 0.1394, 0.116], ["O", 0.9722, 0.9581, 0.547], ["O", 0.8637, 0.2574, 0.4242], ["O", 0.2874, 0.6126, 0.0978], ["O", 0.5268, 0.6445, 0.0301], ["Sc", 0.3479, 0.4626, 0.655], ["O", 0.1503, 0.0606, 0.6826], ["O", 0.0169, 0.0723, 0.35], ["O", 0.9226, 0.4163, 0.9873], ["N", 0.6942, 0.8448, 0.5583], ["O", 0.6775, 0.5317, 0.4543], ["Sc", 0.0418, 0.4317, 0.6244], ["Tm", 0.6938, 0.1578, 0.4639], ["N", 0.7446, 0.1561, 0.124], ["O", 0.6566, 0.8774, 0.8704], ["O", 0.072, 0.7446, 0.543], ["O", 0.6562, 0.3173, 0.6019], ["N", 0.5179, 0.09, 0.2444], ["O", 0.8571, 0.1913, 0.9007], ["O", 0.8251, 0.132, 0.6177], ["Sc", 0.3544, 0.6765, 0.4423], ["Sc", 0.6936, 0.7153, 0.4095], ["Sc", 0.5152, 0.4365, 0.4155], ["Tm", 0.8629, 0.5301, 0.8433], ["O", 0.5139, 0.0834, 0.5179], ["N", 0.4915, 0.8439, 0.7098], ["O", 0.6233, 0.13, 0.7653], ["Sc", 0.8825, 0.0504, 0.012], ["O", 0.1432, 0.3763, 0.0285], ["Sc", 0.5205, 0.7315, 0.2109], ["Tm", 0.2153, 0.9995, 0.8668], ["O", 0.2025, 0.3329, 0.778], ["O", 0.8652, 0.8111, 0.7343], ["O", 0.5054, 0.7804, 0.3925], ["O", 0.8039, 0.9006, 0.0795], ["Sc", 0.3432, 0.2724, 0.8878], ["Sc", 0.8086, 0.4215, 0.385], ["O", 0.7091, 0.4058, 0.8389], ["Sc", 0.7673, 0.2468, 0.7483], ["Sc", 0.8184, 0.9539, 0.6401], ["Sc", 0.9033, 0.6849, 0.5991], ["N", 0.5981, 0.3857, 0.0694], ["O", 0.4747, 0.3755, 0.7602], ["Sc", 0.1148, 0.0126, 0.2059], ["Sc", 0.9823, 0.149, 0.5127], ["O", 0.3727, 0.4311, 0.9647], ["Sc", 0.2187, 0.368, 0.4256], ["N", 0.7791, 0.0272, 0.3474], ["N", 0.2079, 0.5273, 0.537], ["Sc", 0.5028, 0.8963, 0.5367], ["Sc", 0.6656, 0.7615, 0.7269], ["O", 0.8571, 0.3682, 0.2138], ["N", 0.3704, 0.3032, 0.5274], ["O", 0.2341, 0.8911, 0.1314], ["Sc", 0.7683, 0.3209, 0.0303], ["Sc", 0.6748, 0.9919, 0.1991], ["O", 0.8789, 0.7281, 0.4131], ["O", 0.161, 0.8311, 0.7608], ["Sc", 0.1516, 0.905, 0.5905], ["O", 0.0286, 0.9704, 0.9273], ["O", 0.009, 0.5949, 0.2294], ["Sc", 0.0649, 0.6273, 0.4022], ["Sc", 0.5516, 0.4752, 0.9135], ["Tm", 0.4273, 0.4857, 0.1398], ["Sc", 0.4257, 0.7375, 0.844], ["Sc", 0.2372, 0.2543, 0.1584], ["Sc", 0.4032, 0.1564, 0.3657], ["O", 0.3966, 0.3269, 0.2571], ["O", 0.5419, 0.8819, 0.1136], ["N", 0.025, 0.596, 0.7464], ["Tm", 0.205, 0.5416, 0.9459], ["Sc", 0.9165, 0.913, 0.3776], ["O", 0.9433, 0.5095, 0.4927], ["N", 0.2614, 0.1078, 0.2659], ["Sc", 0.5864, 0.2493, 0.1929], ["N", 0.1069, 0.2796, 0.5367], ["N", 0.6983, 0.7234, 0.2238], ["O", 0.8261, 0.6799, 0.9671], ["O", 0.3745, 0.1343, 0.7601], ["Sc", 0.5046, 0.2199, 0.6564], ["Tm", 0.0309, 0.2833, 0.8973], ["O", 0.382, 0.9102, 0.9179], ["O", 0.9328, 0.3532, 0.744], ["O", 0.5647, 0.6187, 0.7928], ["Tm", 0.998, 0.7881, 0.872], ["O", 0.4713, 0.5465, 0.5606], ["O", 0.0768, 0.6823, 0.0091], ["Sc", 0.5183, 0.9867, 0.8184], ["Tm", 0.885, 0.7256, 0.1574], ["O", 0.1324, 0.3643, 0.2686], ["O", 0.3059, 0.6069, 0.7875], ["O", 0.6379, 0.3139, 0.3553], ["O", 0.3085, 0.8298, 0.5344], ["N", 0.2816, 0.1469, 0.0029]]}, "structure_after_r2scan": {"lattice_angstrom": [[11.178, 0.026, -0.222], [0.026, 11.035, -0.342], [-0.222, -0.342, 11.317]], "sites_fractional": [["O", 0.0231, 0.8442, 0.2129], ["Sc", 0.8894, 0.1908, 0.2328], ["Tm", 0.385, 0.9974, 0.1185], ["O", 0.7592, 0.6053, 0.6983], ["Sc", 0.6542, 0.7681, 0.003], ["Sc", 0.2292, 0.1987, 0.6745], ["Sc", 0.6356, 0.4968, 0.6248], ["Sc", 0.1679, 0.654, 0.6757], ["Sc", 0.0144, 0.4349, 0.1592], ["Sc", 0.1716, 0.7321, 0.1577], ["O", 0.2161, 0.6829, 0.3287], ["O", 0.4523, 0.5678, 0.2985], ["O", 0.0337, 0.1978, 0.1201], ["O", 0.01, 0.9648, 0.521], ["O", 0.8591, 0.2549, 0.4069], ["O", 0.2966, 0.6262, 0.0833], ["O", 0.5548, 0.6014, 0.0634], ["Sc", 0.3617, 0.4753, 0.6422], ["O", 0.1652, 0.0483, 0.7233], ["O", 0.0029, 0.0716, 0.3157], ["O", 0.9262, 0.4116, 0.9949], ["N", 0.6677, 0.8425, 0.5708], ["O", 0.6784, 0.5401, 0.4524], ["Sc", 0.035, 0.4167, 0.6314], ["Tm", 0.6914, 0.1577, 0.4517], ["N", 0.7456, 0.141, 0.1183], ["O", 0.6795, 0.9223, 0.8892], ["O", 0.0749, 0.7291, 0.5458], ["O", 0.675, 0.3181, 0.595], ["N", 0.5277, 0.0808, 0.2527], ["O", 0.8528, 0.184, 0.9019], ["O", 0.8294, 0.1187, 0.6021], ["Sc", 0.3634, 0.6866, 0.4327], ["Sc", 0.6902, 0.7292, 0.418], ["Sc", 0.4996, 0.4315, 0.3974], ["Tm", 0.8656, 0.5178, 0.8493], ["O", 0.5141, 0.0927, 0.5164], ["N", 0.4957, 0.8763, 0.7197], ["O", 0.6292, 0.1452, 0.7596], ["Sc", 0.8183, 0.022, 0.9804], ["O", 0.162, 0.3921, 0.046], ["Sc", 0.5313, 0.7145, 0.211], ["Tm", 0.1999, 0.9836, 0.9008], ["O", 0.1915, 0.3213, 0.8053], ["O", 0.8727, 0.8265, 0.7194], ["O", 0.4996, 0.7915, 0.3855], ["O", 0.7969, 0.89, 0.0919], ["Sc", 0.346, 0.2696, 0.9116], ["Sc", 0.8023, 0.4232, 0.3772], ["O", 0.7162, 0.4004, 0.859], ["Sc", 0.7804, 0.2379, 0.7393], ["Sc", 0.8251, 0.931, 0.5767], ["Sc", 0.9042, 0.667, 0.605], ["N", 0.5668, 0.3409, 0.0399], ["O", 0.5083, 0.4189, 0.7319], ["Sc", 0.1027, 0.0165, 0.1747], ["Sc", 0.976, 0.1425, 0.4905], ["O", 0.3757, 0.4468, 0.9372], ["Sc", 0.2138, 0.3448, 0.4407], ["N", 0.7773, 0.9925, 0.3759], ["N", 0.1963, 0.5076, 0.5436], ["Sc", 0.4984, 0.9086, 0.5441], ["Sc", 0.6751, 0.7906, 0.7412], ["O", 0.8467, 0.372, 0.2063], ["N", 0.3842, 0.313, 0.5187], ["O", 0.2225, 0.8937, 0.0964], ["Sc", 0.7594, 0.3101, 0.0159], ["Sc", 0.6784, 0.961, 0.2171], ["O", 0.865, 0.7664, 0.4602], ["O", 0.1636, 0.818, 0.7804], ["Sc", 0.154, 0.8967, 0.6073], ["O", 0.0095, 0.9666, 0.957], ["O", 0.9871, 0.593, 0.246], ["Sc", 0.0851, 0.5935, 0.405], ["Sc", 0.5558, 0.4806, 0.9099], ["Tm", 0.4177, 0.4755, 0.1262], ["Sc", 0.4085, 0.7702, 0.8213], ["Sc", 0.2216, 0.2533, 0.1678], ["Sc", 0.4057, 0.1559, 0.3642], ["O", 0.3966, 0.3225, 0.2561], ["O", 0.5346, 0.8622, 0.1123], ["N", 0.0226, 0.5905, 0.7497], ["Tm", 0.2038, 0.5401, 0.9334], ["Sc", 0.9368, 0.9025, 0.3589], ["O", 0.936, 0.503, 0.499], ["N", 0.2572, 0.1024, 0.2646], ["Sc", 0.5864, 0.2344, 0.1833], ["N", 0.1084, 0.2574, 0.5496], ["N", 0.7093, 0.7346, 0.2358], ["O", 0.8203, 0.6872, 0.9518], ["O", 0.3937, 0.1691, 0.7661], ["Sc", 0.5143, 0.2374, 0.652], ["Tm", 0.0359, 0.2661, 0.9238], ["O", 0.3901, 0.931, 0.922], ["O", 0.9359, 0.345, 0.7529], ["O", 0.5683, 0.6842, 0.8508], ["Tm", 0.9886, 0.7823, 0.8729], ["O", 0.4674, 0.5646, 0.5433], ["O", 0.0629, 0.6694, 0.014], ["Sc", 0.5249, 0.0193, 0.829], ["Tm", 0.8839, 0.718, 0.1392], ["O", 0.1301, 0.3914, 0.2917], ["O", 0.3122, 0.6083, 0.7753], ["O", 0.6355, 0.3193, 0.3443], ["O", 0.3109, 0.831, 0.5448], ["N", 0.2707, 0.1481, 0.013]]}, "run_times": ["r²SCAN and HSE06 on the channel's crystal in our DFT code (4 atoms): 11 s on 16 vCPUs (Intel Xeon).", "melt, quench and vibrations of the glass with PET-MAD, 6 runs (106 atoms): 1,143 to 3,669 s each on 4 vCPUs (AMD EPYC, Intel Xeon).", "r²SCAN relaxation of the glass in our DFT code, 6 runs (106 atoms): 164 to 785 s each on 16 vCPUs (AMD EPYC, Intel Xeon).", "levels of the glass in our DFT code, once with HSE06 and twice with dielectric-dependent PBE0, 6 runs (106 atoms): 257 to 452 s each on 16 vCPUs (AMD EPYC, Intel Xeon).", "melt and quench of the insulator on the channel with PET-MAD, 10 runs (292 atoms): 917 to 1,839 s each on 16 vCPUs (AMD EPYC, Intel Xeon).", "r²SCAN relaxation of the stack in our DFT code, 10 runs (382 atoms): 399 to 797 s each on 16 vCPUs (AMD EPYC, Intel Xeon)."]}